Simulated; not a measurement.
{"formula": "HgCl", "space_group": "I4/mmm", "property": "the electronic and static permittivities, Born charges and optical vibrations at Γ", "method": {"name": "the dielectric response, starting from the crystal as relaxed in r²SCAN+D3", "program": "our DFT code", "run_in": "r²SCAN+D3", "as_run": ["Our DFT code calculated the response to a field and the vibrations at Γ by perturbation theory in r²SCAN+D3, for the relaxed crystal. The k-mesh may be coarse for the vibrations. It wasn't refined further, since a small error in their forces would change the static permittivity by under 4%."], "by_quantity": ["birefringence: r²SCAN+D3, of the electrons alone, at long wavelengths; in size", "refractive index: r²SCAN+D3, of the electrons alone, at long wavelengths"], "in_general": "Perturbation theory gives the electronic permittivity and, except in most magnets, the Born charges. Where it can't take the ground state's functional, another stands in. Harmonic vibrations give the ions' part. Against measurements, r²SCAN's electronic permittivity was typically 5% off (HSE06's 2%), at worst 31% high or 66% low, and the top frequency 3%. Across 120 crystals, r²SCAN's static permittivity was typically 4% off below 20, and 21% above. Our DFT code gives the electrons' response and force constants. A repeat uses VASP. Our own scripts take slopes where runs give only forces or Berry phases, impose symmetry and sum rules, find the modes, and apply Gonze and Lee's formulas."}, "caution": "Some of these results are doubtful; see the notes after them.", "values": {"electronic_permittivity": 4.79, "static_permittivity": 12.4, "refractive_index": 2.188, "birefringence": 0.589, "lowest_optical_vibration_at_Γ_in_cm⁻¹": 41, "highest_vibration_at_Γ_without_the_longitudinal_shift_in_cm⁻¹": 268, "highest_vibration_at_Γ_with_the_longitudinal_shift_in_cm⁻¹": 279}, "structure": {"cell": {"a": 4.447, "c": 11.009}, "sites": [["Hg", "4e", 0, 0, 0.1162], ["Cl", "4e", 0, 0, 0.3386]], "relaxed_in": "r²SCAN+D3", "starting_structure": "a measured one from the Crystallography Open Database"}, "notes_on_the_results": {"notes": ["Our DFT code calculated the response to a field and the vibrations at Γ by perturbation theory in r²SCAN+D3, for the relaxed crystal. The k-mesh may be coarse for the vibrations. It wasn't refined further, since a small error in their forces would change the static permittivity by under 4%.", "Electronic permittivity ε∞, with the ions held: 3.89 in the plane of a and b and 6.57 along c, with a mean of 4.79. Well below the gap and above the vibrations, the mean gives a refractive index of 2.188, and the birefringence is 0.589, with the higher index for a field along c.", "Born charges in e, as means over directions: Hg +1.69 (principal values +1.33, +1.33 and +2.40), Cl −1.69 (principal values −2.40, −1.33 and −1.33).", "Static permittivity, with the ions free and the cell held: 13.7 in the plane of a and b and 9.93 along c, with a mean of 12.4. Of the 7.63 that the ions add to the mean, 6.51 comes from the vibration at 74 cm⁻¹ (kinetic energy 85% Cl and 15% Hg) and 1.12 from that at 227 cm⁻¹ (85% Cl and 15% Hg). The polar vibrations' mean frequency, weighted by what each adds and taken over inverse squares, is 79 cm⁻¹.", "Optical vibrations at Γ, without the longitudinal shift, in cm⁻¹: 41 (×2), 74* (×2), 139 (×2), 161, 227*, 268. Those marked * are infrared-active. The lowest one's kinetic energy is 99% Hg, and the highest one's 71% Cl and 29% Hg. With the field that a long polar wave brings, the highest frequency in any direction is 279 cm⁻¹, and that vibration's kinetic energy is 85% Cl and 15% Hg."]}, "run_times": {"this_calculation": ["Our DFT code, r²SCAN+D3 DFPT Γ-point phonons, permittivity and Born charges with their ground state (4 atoms, 75 k-points, 144-point k-mesh for the field's response in a reduced basis): 2.5 min on 4 vCPUs (AMD EPYC)."]}}